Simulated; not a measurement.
{"property": "binding of a point defect to a dislocation", "host": "GaP", "host_structure": "zinc-blende", "dislocation": "90° Shockley partial", "burgers_vector": "1/6⟨112⟩, 2.23 Å long", "line": "⟨110⟩", "glide_plane": "{111}", "core": "P core", "form": "glide set, with the double-period reconstruction", "defect": "S in place of P", "series": ["Substitutes for P, and its vacancy, at the 90° Shockley partial (P core; double period) in GaP, by defect", "S in place of P at the dislocations of GaP, by dislocation"], "definition": "The defect's energy in the perfect crystal less that at its best place found at the core, each over the same cell without it, so that a positive value means attraction. The defect is defined by the atoms added and removed, and may take any shape. The main value has the Fermi level at the middle of each method's own gap, and on each side the charge that HSE06 makes stable there, among those found. The cores' own bands keep their filling.", "cell": "A periodic cell of 576 atoms, 15.4 Å long along the line, has two straight dislocations of opposite sign, joined by a ribbon of intrinsic stacking fault. Each lies 19 Å from the nearest other, and the cell was strained to cancel its mean stress, except along the line. The two cores are chemically unlike, and can carry opposite charges, which shifts each one's electrostatic potential. One dislocation takes the defect.", "method": "Plane-wave PAW DFT in our DFT code, at 0 K, with no vibrations or spin–orbit coupling. Every run has a cutoff of 330 eV (the middle of its fade, and below the program's default for many elements) and Gaussian smearing of 0.01 eV. r²SCAN relaxed the structures, at its own lattice. The values in HSE06 and a dielectric-dependent r²SCAN hybrid (10.7% exact exchange, which is 1/ε∞ in r²SCAN) are single points on those. Each supercell's energy follows our DFT code's search for lower electronic states, magnetic ones included. The reference is a perfect supercell of 576 atoms with the same length along the line. Forces are under 0.02 eV/Å, at the k-point (¼, ¼, ¼). Charged cells have Kumagai and Oba's correction, with r²SCAN's static permittivity (a mean of 11.4), and the two cells are aligned by the potential at the atoms farthest from the cores. A charge counts only where our own test finds its carriers bound to the defect, and not spread through the cell or along a core. A carrier that only a hybrid's own relaxation would trap is missed.", "search": "At the core the learned potential PET-MAD made 64 relaxations, from unlike sites and from random leaps. At each charge of the main search another learned potential relaxed 44 starts. DFT relaxed 38 structures: the lowest of those and some sites picked for their strain or bonding, and at other charges its own lowest and some with a bond opened, and some from forms that were found for like defects or in other cells. The perfect crystal was searched likewise, with 4 in DFT.", "known_errors": "This kind of calculation missed its small check against measurements. In Si, r²SCAN binds neutral O 44% and neutral B 90% more strongly than measured, and neutral Au 53% more weakly, though measurements average over sites. A weaker check of sites, mostly against images of nitride alloys, passed with 9 of 10: in eight cases in GaN, AlN and diamond (four from one experiment) r²SCAN puts the solute on the observed side of the core, as its size alone would, and in GaN it picks the dislocation that gathers more Al, but not the one that gathers more Mg. Binding energies in other hosts, and the charge levels, are unchecked. In 15 repeats, a cell with 1.8 times the atoms changed r²SCAN's binding by 0.025 eV (3%) on average, and by up to 0.08 eV (20%) for a charged dopant in GaAs. In 5, a longer line changed it by 0.016 eV (1%) on average. In 29 random cases, two searches from different seeds, one twice as wide and neither with exchanges of atoms, gave main values within 0.05 eV in 25. For a vacancy and an interstitial in SiC they differed by 0.6 and 0.7 eV (19 and 66%). In 6 cases the energy at some charge differed by over 0.1 eV, so the other charges and the levels are less sure. On 67 bindings in 14 semiconductors, r²SCAN in VASP differed by 0.024 eV (2%) on average, and at most by 0.18 eV (43%), for Cu in InP. That leaves out five in which VASP ended in another spin state, and those in which it gave no value. In 58 tests of r²SCAN, PBEsol and RPBE on small cells, these settings gave forces within 0.5% of those at 600 eV with the default cores.", "doubts": ["A charged defect's binding here includes the electrostatic potential of a charged line, which depends on the distance to the other core, and in a real crystal on its screening.", "Some of these results are doubtful; see the notes after them."], "charge": {"at_the_core": -1, "in_the_perfect_crystal": 1}, "binding_energy_eV": {"r²SCAN": 1.14, "HSE06": 0.91, "dielectric-dependent r²SCAN hybrid": 1.1}, "agreement": "All find attraction. They span 0.23 eV, or 22% of their mean size.", "by_charge": {"+1": {"r²SCAN at the core": "4 Ga at 2.35–2.43 Å, 0.0 μB", "r²SCAN in the perfect crystal": "4 Ga at 2.45 Å, 0.0 μB", "binding_eV": {"r²SCAN": -0.08, "HSE06": -0.08}}, "0": {"r²SCAN at the core": "4 Ga at 2.39–2.42 Å, 1.0 μB, and metastable, as freeing carriers to a band gains 0.22 eV", "r²SCAN in the perfect crystal": "leaves electrons in a band"}, "−1": {"r²SCAN at the core": "3 Ga at 2.31–2.39 Å, 0.0 μB", "r²SCAN in the perfect crystal": "leaves electrons in a band"}, "−2": {"r²SCAN at the core": "3 Ga at 2.30–2.38 Å, 1.0 μB", "r²SCAN in the perfect crystal": "not calculated"}, "−3": {"r²SCAN at the core": "3 Ga at 2.31–2.37 Å, 0.0 μB", "r²SCAN in the perfect crystal": "not calculated"}}, "charge_levels": {"about": "Transitions between the charges that count, in eV above the perfect crystal's valence edge, so with no shallow, hydrogen-like ones. HSE06 has only the charges that r²SCAN makes stable, or nearly so, in or near its gap, at the core or in the crystal. The core's are given only within the window in which the clean core stays neutral, as judged by the clean array's bands and by opening a bond to trap two carriers. Here it's narrowed by a deeper trap, which separate runs found by relaxing a guest's charged form without the guest.", "r²SCAN": {"crystal's_gap": 1.85, "in_the_perfect_crystal": "none found", "window": [0.45, 0.92], "at_the_core": {"−1/−3": 0.88}, "binding_eV_with_the_Fermi_level_at_the_window's_ends": [0.19, 1.2]}, "HSE06": {"crystal's_gap": 2.23, "in_the_perfect_crystal": "none found", "window": [0.52, 1.25], "at_the_core": {"+1/−1": 0.62, "−1/−3": 1.2}, "binding_eV_with_the_Fermi_level_at_the_window's_ends": [-0.08, 1.27]}}, "by_place": {"about": "r²SCAN's binding at each unlike place that it relaxed, with the charge +1 there and in the perfect crystal. It leaves out 3 where the defect didn't hold that charge or the other dislocation changed, which may be lower.", "columns": ["x from the core's middle (Å)", "y", "the clean site's volume (% over the crystal's)", "nearest atoms", "binding (eV)"], "rows": [[-8.8, 9.4, 0.2, "4 Ga at 2.45–2.46 Å", -0.01, "between the dislocations"], [-2.1, -3.5, -6.4, "4 Ga at 2.35–2.43 Å", -0.08], [1.1, -3.4, -4.9, "4 Ga at 2.37–2.52 Å", -0.16], [3.6, 3.0, 3.1, "4 Ga at 2.47–2.53 Å", -0.26], [3.6, 3.0, 3.7, "4 Ga at 2.43–2.54 Å", -0.3], [0.3, 3.0, 6.7, "4 Ga at 2.46–2.66 Å", -0.34]]}, "structures_in_r²SCAN": {"about": "Of the main states. Atoms are given in Å from the guest, with z along the line, and at the core y normal to {111}. The crystal's nearest neighbours are 2.36 Å apart. A Löwdin charge depends on its basis, and suits only a comparison of the two places.", "clean_core": {"period_ang": 7.71, "in_7.71_ang_of_line": {"rings_of_3_4_5_or_7_atoms": {"5": 4, "7": 8}, "atoms_without_their_four_usual_neighbours": {"P bonded to 3 Ga and 1 P": 4}}, "shortest_and_longest_bonds_ang": {"Ga–P": [2.29, 2.49], "P–P": [2.25, 2.25]}, "least_and_greatest_bond_angle_deg": [93, 133]}, "at_the_core": {"ang_from_the_core's_middle": 0.4, "side": "level with its middle", "clean_site's_Voronoi_volume_percent_over_the_crystal's": -1.4, "clean_site's_neighbours": {"Ga": 3, "P": 1}, "electron's_potential_energy_at_the_clean_site_over_the_far_atoms'_eV": -1.02, "nearest_atoms": "3 Ga at 2.31–2.39 Å", "ang_off_its_site": 0.8, "host_atoms_that_moved_over_0.3_bonds": 4, "Lowdin_charge_e": -0.16, "moment_added_to_the_cell_muB": 0.0, "charge_correction_eV": 0.07, "atoms": ["S 0.00 0.00 0.00", "Ga -0.96 0.90 -1.90", "Ga -0.20 -2.31 -0.04", "Ga -0.98 0.87 2.01", "P 2.58 0.07 1.73", "P -3.20 0.08 1.76", "P -0.35 3.16 1.86", "P 0.81 -3.05 1.93", "P 0.93 -3.04 -1.97", "P 0.13 0.07 -3.77", "P -3.18 0.12 -2.05", "P -0.44 3.23 -1.96", "Ga 3.78 0.84 -0.15", "P -2.39 -3.08 -0.11", "Ga 2.99 -2.21 1.82"]}, "in_the_perfect_crystal": {"nearest_atoms": "4 Ga at 2.45 Å", "ang_off_its_site": 0.0, "host_atoms_that_moved_over_0.3_bonds": 0, "Lowdin_charge_e": -0.1, "moment_added_to_the_cell_muB": 0.0, "charge_correction_eV": 0.07, "atoms": ["S 0.00 0.00 0.00", "Ga 2.31 0.82 0.00", "Ga -1.16 0.82 2.00", "Ga -1.16 0.82 -2.00", "Ga 0.00 -2.45 0.00", "P -1.11 3.16 -1.92", "P -3.35 -0.01 -1.92", "P -1.11 3.16 1.92", "P -3.35 -0.01 1.92", "P 3.33 -0.01 1.94", "P 2.22 3.16 0.00", "P 1.12 -3.14 1.94", "P 3.33 -0.01 -1.94", "P -2.24 -3.14 0.00", "P 1.12 -3.14 -1.94", "P 0.01 -0.01 -3.86", "P 0.01 -0.01 3.86"]}}, "notes_on_the_results": {"doubts": ["Atoms over two bonds from the defect moved by up to 1.1 Å, so the core has shifted or been rebuilt, and the value holds for one defect in each 15 Å of line.", "In r²SCAN the clean cell would itself take up charge at that Fermi level, so the neutral line isn't the true reference there."]}, "run_times": ["r²SCAN relaxation of the host alone in the dipole's cell, with a search for lower electronic states, in our DFT code (576 atoms): 44 s on one H200.", "a search of a defect's sites and shapes, with the learned potential PET-MAD, 2 runs (576 atoms): 235 to 257 s each on 16 vCPUs (AMD EPYC, AMD EPYC 9755).", "r²SCAN relaxation of the defect in the dipole's cell, with a search for lower electronic states, in our DFT code, 38 runs (576 atoms): 41 to 195 s each on one H100.", "relaxations with a learned potential, and not DFT, 8 runs (576 atoms): 4 to 12 s each on one shared H100.", "r²SCAN relaxation of the host after the guest has left, in the dipole's cell, with a search for lower electronic states, in our DFT code, 6 runs (576 atoms): 57 to 77 s each on one H100.", "HSE06 single point of the defect in the dipole's cell, with a search for lower electronic states, in our DFT code, 3 runs (576 atoms): 92 to 108 s each on one H100.", "HSE06 single point of the host alone in the dipole's cell, with a search for lower electronic states, in our DFT code (576 atoms): 79 s on one H200.", "r²SCAN relaxation of carriers that the clean core traps, in the dipole's cell, with a search for lower electronic states, in our DFT code, 2 runs (576 atoms): 50 to 233 s each on one H100.", "HSE06 single point of carriers that the clean core traps, in the dipole's cell, with a search for lower electronic states, in our DFT code (576 atoms): 93 s on one H100.", "dielectric-dependent r²SCAN hybrid single point of the defect in the dipole's cell, with a search for lower electronic states, in our DFT code (576 atoms): 119 s on one H100.", "dielectric-dependent r²SCAN hybrid single point of the host alone in the dipole's cell, with a search for lower electronic states, in our DFT code (576 atoms): 105 s on one H200.", "r²SCAN relaxation of the host alone in the perfect supercell, with a search for lower electronic states, in our DFT code (576 atoms): 35 s on one H200.", "r²SCAN relaxation of the defect in the perfect supercell, with a search for lower electronic states, in our DFT code, 4 runs (576 atoms): 41 to 112 s each on one H100.", "HSE06 single point of the defect in the perfect supercell, with a search for lower electronic states, in our DFT code (576 atoms): 90 s on one H100.", "HSE06 single point of the host alone in the perfect supercell, with a search for lower electronic states, in our DFT code (576 atoms): 79 s on one H200.", "dielectric-dependent r²SCAN hybrid single point of the defect in the perfect supercell, with a search for lower electronic states, in our DFT code (576 atoms): 124 s on one H100.", "dielectric-dependent r²SCAN hybrid single point of the host alone in the perfect supercell, with a search for lower electronic states, in our DFT code (576 atoms): 112 s on one H200."]}